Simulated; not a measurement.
{"material": "amorphous La₀.₉Ti₀.₁O₁.₅₅ on GaN", "family": "amorphous insulators on GaN and silicon carbide", "design": {"channel": "GaN", "host": "La", "guest": "Ti", "share": 0.1, "nitrogen": 0}, "what": "one cell of amorphous La₀.₉Ti₀.₁O₁.₅₅", "formula": "La32Ti4O56", "method": "Quenched from the melt with the learned potential PET-MAD, which also gave the vibrations, and relaxed with its cell in r²SCAN (our DFT code). The gap with vibrations is from one snapshot, so its difference from the gap at rest is noisy. A gap is at Γ. It passes over one filled level for every 20 anions, and up to as many empty ones that are spread over fewer than ten atoms. The optical permittivity is from r²SCAN in VASP.", "check_against_measurements": {"summary": "Barriers for holes were compared with 18 photoemission values from three groups, mostly of simple oxides on GaN. A change of insulator within one group's values was 0.63 eV off, against 1.03 eV for predicting no change, but among the metal oxides alone it was hardly better than predicting no change. Barriers for electrons failed the same check (1.6 eV off, no better than no change), and oxynitrides, the interface's own dipole and the other properties are unchecked.", "properties": {"barrier for holes": {"bar": "missed, with an error in a change of 0.63 eV, where 0.5 was allowed and predicting no change gives 1.03", "least_change_taken_as_resolved": "0.65 eV"}}, "failed": {"barrier for electrons": "an error in a change of 1.63 eV, against a bar of 0.50 and 1.60 for predicting no change"}}, "known_limit": "Against 12 measured cases on GaN and SiC, ten of this method's conduction edges were within about 0.8 eV, as often high as low. MgO's was about 3 eV too low, and that of an oxide of Al and Ti 1.5 eV too high. So a change in the barrier for electrons between insulators was no better than predicting none.", "caveats": ["By our own rule, a cell is partly crystallised if its cations' strongest Bragg peak is over half a perfect crystal's. Glassy ones have 0.15 to 0.4 of it, and some lie between.", "The hybrid's gaps of these glasses can miss those of real films by about 2 eV either way. Silica's is 9.9 eV against a measured 8.9 (Afanas'ev and Stesmans, 2000), and MgO's barriers on GaN are 2.3 eV for holes and 0.1 for electrons, against a measured 1.2 and 2.8 (Supardan and colleagues, 2019)."], "quench_ps": 13.8, "partly_crystallised": true, "density_g_cm3": 6.123, "optical_permittivity_zz": 4.343, "gap_ev": {"r2scan": 3.768, "hse06": 4.782, "dielectric_dependent_pbe0": 5.353, "dielectric_dependent_pbe0_with_vibrations": 4.717}, "cations": {"La": {"anions_around": 6.75, "median_bond_angstrom": 2.485}, "Ti": {"anions_around": 5.25, "median_bond_angstrom": 1.921}}, "largest_force_left_ev_angstrom": 0.061, "structure_from_learned_potential": {"lattice_angstrom": [[11.393, 0.0, 0.0], [0.0, 11.393, 0.0], [0.0, 0.0, 11.393]], "sites_fractional": [["O", 0.8306, 0.6635, 0.5716], ["La", 0.1018, 0.3427, 0.47], ["O", 0.0122, 0.5283, 0.4032], ["O", 0.698, 0.966, 0.2365], ["La", 0.3419, 0.8184, 0.3483], ["Ti", 0.8249, 0.1814, 0.9103], ["O", 0.6849, 0.1579, 0.9994], ["O", 0.9089, 0.83, 0.8504], ["La", 0.0885, 0.9452, 0.132], ["Ti", 0.3234, 0.8129, 0.0117], ["La", 0.5902, 0.6622, 0.5538], ["La", 0.6047, 0.9864, 0.4417], ["O", 0.6384, 0.5416, 0.7324], ["O", 0.4308, 0.1545, 0.0789], ["La", 0.8286, 0.497, 0.0571], ["La", 0.295, 0.1328, 0.9358], ["O", 0.2089, 0.3312, 0.951], ["La", 0.2974, 0.8332, 0.7165], ["O", 0.8009, 0.9275, 0.467], ["O", 0.6052, 0.1319, 0.5994], ["O", 0.7787, 0.0443, 0.7915], ["O", 0.3656, 0.311, 0.397], ["La", 0.0746, 0.9785, 0.4451], ["O", 0.9095, 0.5421, 0.8734], ["O", 0.4412, 0.4461, 0.2046], ["La", 0.3353, 0.1693, 0.6024], ["La", 0.5609, 0.3411, 0.7946], ["O", 0.6782, 0.8658, 0.9631], ["O", 0.1967, 0.4142, 0.2556], ["Ti", 0.8369, 0.8909, 0.9763], ["O", 0.2759, 0.6812, 0.8824], ["La", 0.5727, 0.6094, 0.2224], ["La", 0.3029, 0.5201, 0.0356], ["O", 0.7374, 0.3619, 0.202], ["La", 0.0738, 0.3022, 0.1251], ["O", 0.2008, 0.3139, 0.6657], ["O", 0.4359, 0.8721, 0.8902], ["La", 0.54, 0.6615, 0.8813], ["O", 0.2283, 0.81, 0.5147], ["O", 0.4273, 0.476, 0.8792], ["O", 0.0932, 0.7995, 0.7156], ["O", 0.0275, 0.7775, 0.358], ["La", 0.0496, 0.9995, 0.8005], ["La", 0.3247, 0.1318, 0.2803], ["O", 0.4052, 0.0171, 0.4374], ["O", 0.1057, 0.5485, 0.7191], ["O", 0.0658, 0.5185, 0.063], ["O", 0.3118, 0.6211, 0.2829], ["O", 0.5661, 0.1737, 0.2807], ["La", 0.8298, 0.1748, 0.6222], ["O", 0.3802, 0.9047, 0.1344], ["La", 0.3132, 0.498, 0.6884], ["La", 0.5656, 0.3054, 0.1155], ["O", 0.9336, 0.3552, 0.5959], ["O", 0.9661, 0.2995, 0.2982], ["O", 0.9655, 0.0159, 0.6185], ["O", 0.203, 0.9241, 0.9442], ["O", 0.9, 0.2927, 0.0061], ["O", 0.1889, 0.7457, 0.0936], ["La", 0.566, 0.3031, 0.4513], ["La", 0.5837, 0.0085, 0.7812], ["O", 0.9702, 0.1844, 0.8052], ["O", 0.79, 0.6109, 0.2357], ["La", 0.8318, 0.5033, 0.7], ["La", 0.0807, 0.668, 0.5419], ["La", 0.8098, 0.1581, 0.2528], ["La", 0.0651, 0.6843, 0.8909], ["O", 0.5521, 0.7712, 0.3738], ["La", 0.8285, 0.8547, 0.6498], ["O", 0.4272, 0.6723, 0.6713], ["O", 0.1788, 0.1322, 0.1161], ["O", 0.7646, 0.2417, 0.434], ["La", 0.5637, 0.9887, 0.0943], ["O", 0.6155, 0.5043, 0.4151], ["O", 0.2526, 0.5082, 0.4832], ["La", 0.8342, 0.8197, 0.2956], ["O", 0.4521, 0.1669, 0.807], ["O", 0.62, 0.862, 0.6384], ["O", 0.7639, 0.2945, 0.7967], ["O", 0.9101, 0.0364, 0.9944], ["O", 0.2083, 0.9594, 0.2928], ["La", 0.0968, 0.6215, 0.2372], ["O", 0.9537, 0.0113, 0.2757], ["O", 0.2432, 0.0382, 0.7254], ["La", 0.8276, 0.449, 0.3738], ["O", 0.1807, 0.1547, 0.4501], ["O", 0.912, 0.8063, 0.0896], ["Ti", 0.322, 0.4616, 0.3366], ["O", 0.4366, 0.6831, 0.0589], ["O", 0.4583, 0.3569, 0.6279], ["La", 0.061, 0.3614, 0.8116], ["O", 0.6349, 0.5294, 0.0265]]}, "structure_after_r2scan": {"lattice_angstrom": [[11.884, 0.157, -0.131], [0.157, 11.298, -0.773], [-0.131, -0.773, 11.23]], "sites_fractional": [["O", 0.7963, 0.6355, 0.5529], ["La", 0.0958, 0.3438, 0.466], ["O", 0.0198, 0.5305, 0.4054], ["O", 0.6437, 0.8646, 0.25], ["La", 0.3256, 0.789, 0.3059], ["Ti", 0.8156, 0.2115, 0.9107], ["O", 0.6573, 0.2013, 0.9439], ["O", 0.9052, 0.834, 0.8293], ["La", 0.0851, 0.9429, 0.1302], ["Ti", 0.314, 0.8135, 0.0114], ["La", 0.5789, 0.6452, 0.5605], ["La", 0.5865, 0.9433, 0.455], ["O", 0.6324, 0.5285, 0.7365], ["O", 0.4279, 0.1446, 0.0857], ["La", 0.8245, 0.5102, 0.037], ["La", 0.2979, 0.1357, 0.9338], ["O", 0.2183, 0.333, 0.9569], ["La", 0.2963, 0.8435, 0.7277], ["O", 0.7793, 0.952, 0.4701], ["O", 0.634, 0.1477, 0.6228], ["O", 0.8072, 0.0692, 0.7968], ["O", 0.4228, 0.312, 0.3232], ["La", 0.1007, 0.9732, 0.4717], ["O", 0.9269, 0.5488, 0.8531], ["O", 0.4268, 0.4821, 0.191], ["La", 0.333, 0.1626, 0.6112], ["La", 0.5705, 0.326, 0.7915], ["O", 0.6859, 0.9041, 0.9627], ["O", 0.2082, 0.3481, 0.2631], ["Ti", 0.8407, 0.8862, 0.9723], ["O", 0.2834, 0.67, 0.8863], ["La", 0.5827, 0.6299, 0.209], ["La", 0.2986, 0.5269, 0.0414], ["O", 0.6907, 0.4462, 0.1852], ["La", 0.0611, 0.2964, 0.1036], ["O", 0.2101, 0.3181, 0.6683], ["O", 0.428, 0.8704, 0.9102], ["La", 0.5293, 0.6632, 0.8862], ["O", 0.2496, 0.8254, 0.5056], ["O", 0.4436, 0.4686, 0.8918], ["O", 0.0996, 0.8003, 0.7041], ["O", 0.9926, 0.7903, 0.4274], ["La", 0.0326, 0.0113, 0.814], ["La", 0.3055, 0.1323, 0.2724], ["O", 0.4394, 0.0787, 0.4272], ["O", 0.1258, 0.5521, 0.7035], ["O", 0.0412, 0.4997, 0.0677], ["O", 0.2444, 0.5982, 0.2875], ["O", 0.6313, 0.1489, 0.2314], ["La", 0.828, 0.1603, 0.6], ["O", 0.3601, 0.9213, 0.1458], ["La", 0.3248, 0.4917, 0.6978], ["La", 0.5509, 0.303, 0.1371], ["O", 0.9522, 0.3367, 0.6173], ["O", 0.9623, 0.3036, 0.2938], ["O", 0.9681, 0.0148, 0.6236], ["O", 0.1938, 0.9009, 0.9348], ["O", 0.8541, 0.2881, 0.0633], ["O", 0.1897, 0.7444, 0.1022], ["La", 0.5727, 0.2742, 0.4524], ["La", 0.6144, 0.0192, 0.7964], ["O", 0.9894, 0.2112, 0.8823], ["O", 0.8477, 0.6224, 0.237], ["La", 0.8201, 0.4952, 0.6909], ["La", 0.1315, 0.6582, 0.5285], ["La", 0.8321, 0.1627, 0.2402], ["La", 0.0714, 0.6938, 0.8676], ["O", 0.5081, 0.7456, 0.3967], ["La", 0.8506, 0.8328, 0.6096], ["O", 0.4195, 0.6736, 0.6805], ["O", 0.168, 0.1207, 0.1004], ["O", 0.7703, 0.26, 0.4321], ["La", 0.5486, 0.9727, 0.112], ["O", 0.6249, 0.4755, 0.4353], ["O", 0.2764, 0.4805, 0.4806], ["La", 0.8385, 0.8385, 0.2878], ["O", 0.4483, 0.1418, 0.7955], ["O", 0.6382, 0.8558, 0.6378], ["O", 0.7848, 0.3277, 0.8146], ["O", 0.9078, 0.0261, 0.0221], ["O", 0.1964, 0.9447, 0.2974], ["La", 0.0527, 0.6321, 0.2343], ["O", 0.9524, 0.0048, 0.2886], ["O", 0.22, 0.0433, 0.7306], ["La", 0.8159, 0.4713, 0.3671], ["O", 0.192, 0.1612, 0.4482], ["O", 0.9187, 0.7958, 0.0736], ["Ti", 0.3199, 0.4436, 0.3217], ["O", 0.4294, 0.6991, 0.0813], ["O", 0.4525, 0.3336, 0.6251], ["La", 0.0687, 0.3678, 0.8001], ["O", 0.6665, 0.6264, 0.0233]]}, "run_times": ["r²SCAN and HSE06 on the channel's crystal in our DFT code (4 atoms): 11 s on 16 vCPUs (Intel Xeon).", "melt, quench and vibrations of the glass with PET-MAD, 6 runs (92 atoms): 1,781 to 1,910 s each on 4 vCPUs (AMD EPYC).", "r²SCAN relaxation of the glass in our DFT code, 6 runs (92 atoms): 167 to 620 s each on 16 vCPUs (AMD EPYC).", "levels of the glass in our DFT code, once with HSE06 and twice with dielectric-dependent PBE0, 6 runs (92 atoms): 241 to 458 s each on 16 vCPUs (AMD EPYC, Intel Xeon).", "melt and quench of the insulator on the channel with PET-MAD, 10 runs (274 atoms): 964 to 1,993 s each on 16 vCPUs (AMD EPYC).", "r²SCAN relaxation of the stack in our DFT code, 10 runs (364 atoms): 532 to 1,155 s each on 16 vCPUs (AMD EPYC, Intel Xeon)."]}